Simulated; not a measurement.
{"series": "A free film of monoclinic (P2₁/c) HfO2 with (-111) faces, 5 layers of cations thick, at its crystal's own lattice, bare", "what_changes": "the cell, in which a larger one allows more reconstructions", "about": "These values are gathered from the members' own records, and the series may have further members that aren't given here. A pair of members is compared in the methods that have both. The methods disagree on it if two put it in opposite orders, each by more than any stated margin, and it's otherwise too close to tell if one is within that margin. Signs are counted likewise. A percentage is null where the mean size is within the margin. Agreement between methods doesn't show that they're right.", "quantities": [{"quantity": "the mean surface energy of its two faces, in J/m²", "methods_and_checks": ["Single points, in VASP unless another code is named, on r²SCAN+rVV10 structures that the learned potential PET-MAD searched, at 0 K with static nuclei. One-shot HSE06 is HSE06's energy and levels on r²SCAN+rVV10's orbitals, without self-consistency. r²SCAN+rVV10's bare surface energies, as means over Wulff shapes, against 17 measured on oxides, nearly all by calorimetry on powders: 28% off on average (our mark is 25%), and 7 are too large in size; the changes between them are 79% off (mark 50%), and 37 of 49 go the right way. This missed our marks. The measurements disagree too: monoclinic ZrO2 has 3.45 J/m² by its heat of solution (Radha et al., 2009), and 1.93 by that of adsorbing water (Drazin and Castro, 2015). r²SCAN+rVV10's shifts of the outer atoms, against 18 from diffraction on TiO2, Al2O3, MgO and ZnO: 64% off on average (our mark is 40%), and 12 are too large in size; 16 of 18 have the right sign. This missed our marks. A search with twice the effort, from another seed, found a lower form, by over 0.02 J/m², in 0 of 40 bare films that keep their phase. The largest gain was 0.00 J/m², or 0% of their mean surface energy. The records give the forms so found, but a film with no such start may have missed as much."], "members": [{"member": "1×1", "r²SCAN+rVV10": 1.505, "r²SCAN": 1.263, "PBEsol": 1.178, "LDA": 1.396, "one-shot HSE06": 1.13}, {"member": "1×2", "r²SCAN+rVV10": 1.504, "r²SCAN": 1.262, "PBEsol": 1.178, "LDA": 1.396, "one-shot HSE06": 1.127}, {"member": "2×1", "r²SCAN+rVV10": 1.505, "r²SCAN": 1.263, "PBEsol": 1.179, "LDA": 1.398, "one-shot HSE06": 1.131}], "agreement": {"margin": 0.02, "all methods": {"on_each_member's_sign": {"agree": 3, "disagree": 0}, "on_each_pair's_order": {"agree": 0, "disagree": 0, "too_close_to_tell": 3}}, "r²SCAN against r²SCAN+rVV10": {"on_each_member's_sign": {"agree": 3, "disagree": 0}, "on_each_pair's_order": {"agree": 0, "disagree": 0, "too_close_to_tell": 3}, "mean_difference": -0.242, "mean_absolute_difference_as_percent_of_the_mean_size": 16.1, "mean_absolute_difference_in_changes_between_members_as_percent_of_their_mean_size": null}, "PBEsol against r²SCAN+rVV10": {"on_each_member's_sign": {"agree": 3, "disagree": 0}, "on_each_pair's_order": {"agree": 0, "disagree": 0, "too_close_to_tell": 3}, "mean_difference": -0.326, "mean_absolute_difference_as_percent_of_the_mean_size": 21.7, "mean_absolute_difference_in_changes_between_members_as_percent_of_their_mean_size": null}, "LDA against r²SCAN+rVV10": {"on_each_member's_sign": {"agree": 3, "disagree": 0}, "on_each_pair's_order": {"agree": 0, "disagree": 0, "too_close_to_tell": 3}, "mean_difference": -0.108, "mean_absolute_difference_as_percent_of_the_mean_size": 7.2, "mean_absolute_difference_in_changes_between_members_as_percent_of_their_mean_size": null}, "one-shot HSE06 against r²SCAN+rVV10": {"on_each_member's_sign": {"agree": 3, "disagree": 0}, "on_each_pair's_order": {"agree": 0, "disagree": 0, "too_close_to_tell": 3}, "mean_difference": -0.375, "mean_absolute_difference_as_percent_of_the_mean_size": 24.9, "mean_absolute_difference_in_changes_between_members_as_percent_of_their_mean_size": null}}}, {"quantity": "the film's energy over the compound's usual crystal, in meV per cation", "methods_and_checks": ["Single points, in VASP unless another code is named, on r²SCAN+rVV10 structures that the learned potential PET-MAD searched, at 0 K with static nuclei. One-shot HSE06 is HSE06's energy and levels on r²SCAN+rVV10's orbitals, without self-consistency. r²SCAN+rVV10's bare surface energies, as means over Wulff shapes, against 17 measured on oxides, nearly all by calorimetry on powders: 28% off on average (our mark is 25%), and 7 are too large in size; the changes between them are 79% off (mark 50%), and 37 of 49 go the right way. This missed our marks. The measurements disagree too: monoclinic ZrO2 has 3.45 J/m² by its heat of solution (Radha et al., 2009), and 1.93 by that of adsorbing water (Drazin and Castro, 2015). r²SCAN+rVV10's shifts of the outer atoms, against 18 from diffraction on TiO2, Al2O3, MgO and ZnO: 64% off on average (our mark is 40%), and 12 are too large in size; 16 of 18 have the right sign. This missed our marks. A search with twice the effort, from another seed, found a lower form, by over 0.02 J/m², in 0 of 40 bare films that keep their phase. The largest gain was 0.00 J/m², or 0% of their mean surface energy. The records give the forms so found, but a film with no such start may have missed as much."], "members": [{"member": "1×1", "r²SCAN+rVV10": 409.1, "r²SCAN": 343.3, "PBEsol": 320.4, "LDA": 379.7, "one-shot HSE06": 307.3}, {"member": "1×2", "r²SCAN+rVV10": 409.0, "r²SCAN": 343.2, "PBEsol": 320.3, "LDA": 379.5, "one-shot HSE06": 306.5}, {"member": "2×1", "r²SCAN+rVV10": 409.2, "r²SCAN": 343.4, "PBEsol": 320.6, "LDA": 380.0, "one-shot HSE06": 307.5}], "agreement": {"margin": 3.0, "all methods": {"on_each_member's_sign": {"agree": 3, "disagree": 0}, "on_each_pair's_order": {"agree": 0, "disagree": 0, "too_close_to_tell": 3}}, "r²SCAN against r²SCAN+rVV10": {"on_each_member's_sign": {"agree": 3, "disagree": 0}, "on_each_pair's_order": {"agree": 0, "disagree": 0, "too_close_to_tell": 3}, "mean_difference": -65.8, "mean_absolute_difference_as_percent_of_the_mean_size": 16.1, "mean_absolute_difference_in_changes_between_members_as_percent_of_their_mean_size": null}, "PBEsol against r²SCAN+rVV10": {"on_each_member's_sign": {"agree": 3, "disagree": 0}, "on_each_pair's_order": {"agree": 0, "disagree": 0, "too_close_to_tell": 3}, "mean_difference": -88.7, "mean_absolute_difference_as_percent_of_the_mean_size": 21.7, "mean_absolute_difference_in_changes_between_members_as_percent_of_their_mean_size": null}, "LDA against r²SCAN+rVV10": {"on_each_member's_sign": {"agree": 3, "disagree": 0}, "on_each_pair's_order": {"agree": 0, "disagree": 0, "too_close_to_tell": 3}, "mean_difference": -29.4, "mean_absolute_difference_as_percent_of_the_mean_size": 7.2, "mean_absolute_difference_in_changes_between_members_as_percent_of_their_mean_size": null}, "one-shot HSE06 against r²SCAN+rVV10": {"on_each_member's_sign": {"agree": 3, "disagree": 0}, "on_each_pair's_order": {"agree": 0, "disagree": 0, "too_close_to_tell": 3}, "mean_difference": -102.0, "mean_absolute_difference_as_percent_of_the_mean_size": 24.9, "mean_absolute_difference_in_changes_between_members_as_percent_of_their_mean_size": null}}}, {"quantity": "the film's gap, in eV", "methods_and_checks": ["Single points, in VASP unless another code is named, on r²SCAN+rVV10 structures that the learned potential PET-MAD searched, at 0 K with static nuclei. One-shot HSE06 is HSE06's energy and levels on r²SCAN+rVV10's orbitals, without self-consistency. The crystals' ionisation energies in HSE06, one-shot or self-consistent, against 9 from photoemission on oxides and GaN: 7% off on average (our mark is 10%), and 3 are too large in size; the changes between them are 71% off (mark 50%), and 24 of 27 go the right way. This missed our marks. A search with twice the effort, from another seed, found a lower form, by over 0.02 J/m², in 0 of 40 bare films that keep their phase. The largest gain was 0.00 J/m², or 0% of their mean surface energy. The records give the forms so found, but a film with no such start may have missed as much. One-shot gaps are wider than self-consistent ones by 10% in TiO2, 32% in CeO2, and within 5% of them in our other compounds that had both."], "members": [{"member": "1×1", "r²SCAN+rVV10": 4.22, "one-shot HSE06": 5.44}, {"member": "1×2", "r²SCAN+rVV10": 4.22, "one-shot HSE06": 5.44}, {"member": "2×1", "r²SCAN+rVV10": 4.22, "one-shot HSE06": 5.44}], "agreement": {"margin": 0.05, "one-shot HSE06 against r²SCAN+rVV10": {"on_each_member's_sign": {"agree": 3, "disagree": 0}, "on_each_pair's_order": {"agree": 0, "disagree": 0, "too_close_to_tell": 3}, "mean_difference": 1.22, "mean_absolute_difference_as_percent_of_the_mean_size": 28.9, "mean_absolute_difference_in_changes_between_members_as_percent_of_their_mean_size": null}}}, {"quantity": "the crystal's ionisation energy through the film's faces, as their mean, in eV", "methods_and_checks": ["Single points, in VASP unless another code is named, on r²SCAN+rVV10 structures that the learned potential PET-MAD searched, at 0 K with static nuclei. One-shot HSE06 is HSE06's energy and levels on r²SCAN+rVV10's orbitals, without self-consistency. The crystals' ionisation energies in HSE06, one-shot or self-consistent, against 9 from photoemission on oxides and GaN: 7% off on average (our mark is 10%), and 3 are too large in size; the changes between them are 71% off (mark 50%), and 24 of 27 go the right way. This missed our marks. A search with twice the effort, from another seed, found a lower form, by over 0.02 J/m², in 0 of 40 bare films that keep their phase. The largest gain was 0.00 J/m², or 0% of their mean surface energy. The records give the forms so found, but a film with no such start may have missed as much. One-shot gaps are wider than self-consistent ones by 10% in TiO2, 32% in CeO2, and within 5% of them in our other compounds that had both."], "members": [{"member": "1×1", "r²SCAN+rVV10": 7.28, "one-shot HSE06": 8.02}, {"member": "1×2", "r²SCAN+rVV10": 7.28, "one-shot HSE06": 8.02}, {"member": "2×1", "r²SCAN+rVV10": 7.29, "one-shot HSE06": 8.02}], "agreement": {"margin": 0.05, "one-shot HSE06 against r²SCAN+rVV10": {"on_each_member's_sign": {"agree": 3, "disagree": 0}, "on_each_pair's_order": {"agree": 0, "disagree": 0, "too_close_to_tell": 3}, "mean_difference": 0.737, "mean_absolute_difference_as_percent_of_the_mean_size": 10.1, "mean_absolute_difference_in_changes_between_members_as_percent_of_their_mean_size": null}}}, {"quantity": "the mean surface stress, in N/m", "methods_and_checks": ["Single points, in VASP unless another code is named, on r²SCAN+rVV10 structures that the learned potential PET-MAD searched, at 0 K with static nuclei. One-shot HSE06 is HSE06's energy and levels on r²SCAN+rVV10's orbitals, without self-consistency. It hasn't been checked against measurements. A search with twice the effort, from another seed, found a lower form, by over 0.02 J/m², in 0 of 40 bare films that keep their phase. The largest gain was 0.00 J/m², or 0% of their mean surface energy. The records give the forms so found, but a film with no such start may have missed as much."], "members": [{"member": "1×1", "r²SCAN+rVV10": 3.19}, {"member": "1×2", "r²SCAN+rVV10": 3.18}, {"member": "2×1", "r²SCAN+rVV10": 3.21}]}]}